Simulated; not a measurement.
{"title": "On amorphous Al₂O₃ with 7.2 F per nm², one Al atom takes 3 CH₃ in exchange for the surface's halide", "sort": "ligand exchange", "process": "A model of a step in thermal atomic layer etching. Materials and reagents are varied systematically, so this pair needn't be a known or workable etch.", "surface": "amorphous Al₂O₃ with 7.2 F per nm². The reacting atom is one of the top Al atoms, chosen for its bonds to F. It starts with 2 O and 2 F as neighbours, of which 1 F is terminal.", "notation": "Each energy is that of its equation's right side less the left, so it's negative where energy is released. What isn't in square brackets is a gas.", "series": [{"series": "On fluorides and fluorinated surfaces, a metal atom takes 3 CH₃ in exchange for the surface's halide", "what_changes": "the surface", "here": "amorphous Al₂O₃ with 7.2 F per nm²"}, {"series": "On surfaces of Al₂O₃ that end in a halide, a metal atom takes 3 CH₃ in exchange for the surface's halide", "what_changes": "the face or the site", "here": "amorphous Al₂O₃ with 7.2 F per nm²"}, {"series": "On amorphous Al₂O₃ with 7.2 F per nm², one Al atom takes 3 of an anionic ligand in exchange for the surface's halide", "what_changes": "the ligand", "here": "CH₃"}, {"series": "On amorphous Al₂O₃ with 7.2 F per nm², one Al atom takes one CH₃ after another", "what_changes": "their number", "here": 3}, {"series": "On fluorides and fluorinated surfaces, a metal atom takes as many CH₃ as its valence", "what_changes": "the surface", "here": "amorphous Al₂O₃ with 7.2 F per nm²"}], "method": {"slab": "The slab was cut from a glass that the learned potential PET-MAD-S 1.6 quenched from the melt, and that r²SCAN+rVV10 relaxed to zero stress. Its lower part is held, and carries three split water molecules. That potential placed the water, and annealed the slab, and r²SCAN+rVV10 then chose among several forms. The top's F atoms took the places of the hydroxyls from four split water molecules. A search with that potential then led to a lower form of its top, which DFT confirmed and relaxed. For this record DFT relaxed all but the 52 held atoms of the slab's 103 (Al₃₆H₆O₅₃F₈), in a periodic cell of 10.36 by 10.70 Å at 90° (1.11 nm²) that is 30 Å high.", "dft": "Plane-wave PAW DFT in our DFT code, with a cutoff of 570 eV (around which the plane waves fade out), the Γ point alone, Gaussian smearing of 0.02 eV and a dipole correction. Each gas is one molecule in a box, at the same cutoff. Structures were converged on r²SCAN+rVV10's own forces, to 0.03 eV/Å unless a doubt says otherwise, by our optimiser, in which a learned potential only chooses the next point. Each energy is then a single point with a search for lower electronic states, magnetic ones included. The values in HSE06-D3(BJ), rev-vdW-DF2, RPBE and ωB97M-V are such single points on r²SCAN+rVV10's structures, and not those methods' own minima or saddles. RPBE has no dispersion term, so can put a state that dispersion binds, as it does a large adsorbed molecule, far too high.", "search": "Each changed surface was searched with the potential PET-MAD-S 1.6, learned from r²SCAN without spin, with D3(BJ) added, in 432 to 576 relaxations from random starts, short hot dynamics, ligands placed anew and hops of anions. Only forms in which every ligand is whole and bonded to the reacting atom, and no other metal atom has moved by over 1.6 Å, were counted. Those counts include a deeper search, from new starts and with more moves of anions, for the surface with 2 CH₃ on its Al atom and 2 F fewer, the surface with 3 CH₃ on its Al atom and 3 F fewer and the surface without its Al atom and 3 F. More starts were then made from these states' forms and their relatives' (with other ligands, or more or fewer, on this slab or a like one), and most were first relaxed and ranked with a second learned potential. Such a start led DFT to the given form of [the surface with 2 CH₃ on its Al atom and 2 F fewer] and [the surface with 3 CH₃ on its Al atom and 3 F fewer]. This record's counts and times leave out that ranking, and the starts that weren't kept. Molecules' shapes and spins were searched with the learned potential OrbMol-v2. DFT relaxed the lowest one or few of each, and its own lowest is given. A lower form may exist."}, "known_errors": ["This sort missed our check against the temperatures at which chlorosilanes and TiCl₄ begin to etch fluoride powders, which tests only an order. Over 17 cases, the energy of an atom's whole removal from one flat face in r²SCAN+rVV10 put 28 of 38 like pairs (74%) in the measured order, where the mark was 75% and chance gives 50%. Those cases rest on seven slabs, and no other ligand or sort of surface was tested.", "A search with twice the effort and another seed led DFT to a form of one of the changed surfaces over 0.1 eV lower in 11 of 46 repeated cases (by up to 1.33 eV). Those repeats were made without any deeper search. On halides, slabs with 1.5 to 2.1 times the atoms changed 12 cases' energies by 0.076 eV on average (2.1% of their mean size), and by at most 0.22. VASP, on the same structures and where it found the same total moments, changed 26 cases' energies by 0.035 eV on average (1.3% of their mean size), and by at most 0.18. A finer k-mesh changed 24 cases' energies by 0.007 eV on average (0.2% of their mean size), and by at most 0.08.", "With two or more ligands on the atom, one search alone can miss a far lower form. ", "Molecules and crystals passed our check of the changes between like cases, against measured or tabulated enthalpies, which include the vibrations that these energies lack. r²SCAN+rVV10's mean errors, with their shares of the enthalpies' mean size, were 0.17 eV (5%) for 19 sublimations of halides, 0.10 eV (9%) for 13 gaseous dimers and adducts, 0.31 eV (33%) for 9 gas reactions that each exchange two to four F for Cl (half of it from InF₃ alone) and 0.33 eV (35%) for 4 reactions that form gaseous acetylacetonates. In the first two groups its values mostly lie above the enthalpies. On r²SCAN+rVV10's structures the four shares were 4, 8, 50 and 52% in HSE06-D3(BJ); 11, 10, 39 and 46% in rev-vdW-DF2; 43, 42, 41 and 53% in RPBE; 4, 5, 35 and 24% in ωB97M-V.", "Energies are electronic ones, extrapolated to no smearing, with no zero-point, thermal or entropy terms and no spin–orbit coupling. They hold for this slab and coverage, and the slab's size wasn't varied for this case.", "These are differences between minima. No barrier was calculated, nor any decomposition of the ligands, and each gas is the one written molecule, though some would condense or form larger ones."], "doubts": ["This is one patch of 1.1 nm² of one glass, whose sites differ from each other and from other patches'."], "values": [{"quantity": "energy to take up the last ligand from its acid", "definition": "[the surface with 2 CH₃ on its Al atom and 2 F fewer] + CH₄ → [the surface with 3 CH₃ on its Al atom and 3 F fewer] + HF", "eV": {"r²SCAN+rVV10": 3.09, "HSE06-D3(BJ)": 2.9, "rev-vdW-DF2": 2.94, "RPBE": 3.01, "ωB97M-V": 3.01}, "agreement": "The 4 methods with dispersion agree on the sign, and span 0.19 eV, or 6% of r²SCAN+rVV10's value. RPBE, without dispersion, has the same sign as r²SCAN+rVV10."}, {"quantity": "energy for the atom to leave with its ligands", "definition": "[the surface with 3 CH₃ on its Al atom and 3 F fewer] → [the surface without its Al atom and 3 F] + Al(CH₃)₃", "eV": {"r²SCAN+rVV10": 1.96, "HSE06-D3(BJ)": 1.96, "rev-vdW-DF2": 1.61, "RPBE": 0.37, "ωB97M-V": 1.95}, "agreement": "The 4 methods with dispersion agree on the sign, and span 0.35 eV, or 18% of r²SCAN+rVV10's value. RPBE, without dispersion, has the same sign as r²SCAN+rVV10."}, {"quantity": "energy for the atom to leave as its plain halide", "definition": "[the starting surface] → [the surface without its Al atom and 3 F] + AlF₃", "eV": {"r²SCAN+rVV10": 3.32, "HSE06-D3(BJ)": 3.21, "rev-vdW-DF2": 2.76, "RPBE": 1.75, "ωB97M-V": 3.16}, "agreement": "The 4 methods with dispersion agree on the sign, and span 0.56 eV, or 17% of r²SCAN+rVV10's value. RPBE, without dispersion, has the same sign as r²SCAN+rVV10."}, {"quantity": "energy of the whole removal from this site", "definition": "[the starting surface] + 3 CH₄ → [the surface without its Al atom and 3 F] + Al(CH₃)₃ + 3 HF", "eV": {"r²SCAN+rVV10": 9.29, "HSE06-D3(BJ)": 8.79, "rev-vdW-DF2": 8.49, "RPBE": 7.36, "ωB97M-V": 8.94}, "agreement": "The 4 methods with dispersion agree on the sign, and span 0.80 eV, or 9% of r²SCAN+rVV10's value. RPBE, without dispersion, has the same sign as r²SCAN+rVV10."}, {"quantity": "dimerisation energy of the product", "definition": "2 Al(CH₃)₃ → (Al(CH₃)₃)₂", "eV": {"r²SCAN+rVV10": -1.12, "HSE06-D3(BJ)": -1.05, "rev-vdW-DF2": -0.88, "RPBE": -0.45, "ωB97M-V": -0.97}, "agreement": "The 4 methods with dispersion agree on the sign, and span 0.24 eV, or 21% of r²SCAN+rVV10's value. RPBE, without dispersion, has the same sign as r²SCAN+rVV10."}, {"quantity": "energy to take up the last ligand from another reagent", "definition": "[the surface with 2 CH₃ on its Al atom and 2 F fewer] + Al(CH₃)₃ → [the surface with 3 CH₃ on its Al atom and 3 F fewer] + AlF(CH₃)₂", "eV": {"r²SCAN+rVV10": 0.92, "HSE06-D3(BJ)": 0.86, "rev-vdW-DF2": 0.83, "RPBE": 0.95, "ωB97M-V": 0.9}, "agreement": "The 4 methods with dispersion agree on the sign, and span 0.09 eV, or 10% of r²SCAN+rVV10's value. RPBE, without dispersion, has the same sign as r²SCAN+rVV10."}, {"quantity": "energy of the whole removal from this site by that reagent", "definition": "[the starting surface] + 2 Al(CH₃)₃ → [the surface without its Al atom and 3 F] + 3 AlF(CH₃)₂", "eV": {"r²SCAN+rVV10": 2.78, "HSE06-D3(BJ)": 2.67, "rev-vdW-DF2": 2.18, "RPBE": 1.18, "ωB97M-V": 2.6}, "agreement": "The 4 methods with dispersion agree on the sign, and span 0.60 eV, or 22% of r²SCAN+rVV10's value. RPBE, without dispersion, has the same sign as r²SCAN+rVV10."}], "notes": ["In the search for the surface with 2 CH₃ on its Al atom and 2 F fewer, the learned potential met a form 0.23 eV below the given one, in which a ligand was no longer bonded to the reacting atom, and which DFT didn't calculate. That form was passed over, so the state may be metastable.", "With 2 CH₃, the Al atom has moved 2.7 Å from its site.", "In the search for the surface with 3 CH₃ on its Al atom and 3 F fewer, the learned potential met a form 1.41 eV below the given one, in which a ligand was no longer bonded to the reacting atom, and which DFT didn't calculate. That form was passed over, so the state may be metastable.", "With 3 CH₃, the Al atom has moved 2.8 Å from its site."], "states": {"about": "All of these are r²SCAN+rVV10's, unless a key names another method. An atom's number is its place in the cell, and a bonded neighbour is any atom within about 1.3 times the sum of the covalent radii. A slab's gap and edges are those of the whole thin slab at its k-points, surface states and underside included, so they aren't the material's own. Where a molecule has no bound empty level, its LUMO is a state of its box. The dipole is the whole cell's, and is positive where its positive end is on top. Numbers differ from state to state. Positions are those of the reacting atom, its ligands and their bonded neighbours, or of the atoms around a vacancy, with the vacuum along +z.", "each": [{"state": "the starting surface", "formula": "Al₃₆H₆O₅₃F₈", "bonded_neighbours_Å": {"Al84": "F101 1.64, F100 1.75, O86 1.78, O87 1.80"}, "bonds_that_tie_it_to_the_surface_Å": {"Al84": [1.75, 1.78, 1.8]}, "bader_charges_e": {"Al84": 2.6}, "gap_eV": {"r²SCAN+rVV10": 4.63, "HSE06-D3(BJ)": 5.66}, "band_edges_from_the_vacuum_eV": {"r²SCAN+rVV10": {"highest_filled": -8.27, "lowest_empty": -3.63}, "HSE06-D3(BJ)": {"highest_filled": -9.13, "lowest_empty": -3.47}}, "dipole_e_Å": -1.2, "positions_Å": "Al84 7.92 0.13 15.73; O86 7.71 1.89 15.75; O87 6.61 -0.63 14.77; F100 9.49 0.29 14.96; F101 8.12 -0.68 17.14"}, {"state": "the surface with 2 CH₃ on its Al atom and 2 F fewer", "formula": "Al₃₆C₂H₁₂O₅₃F₆", "other_starts_relaxed_by_dft_lie_higher_by_eV": [0.16, 0.2], "bonded_neighbours_Å": {"Al84": "F101 1.84, O87 1.86, C106 1.95, C102 1.95"}, "bonds_that_tie_it_to_the_surface_Å": {"Al84": [1.84, 1.86]}, "ligands'_bonds_to_metal_atoms_Å": ["CH₃: C102–Al84 1.95", "CH₃: C106–Al84 1.95"], "rise_from_its_starting_place_Å": 0.83, "bader_charges_e": {"Al84": 2.47, "C102": -0.73, "C106": -0.76, "sum over the ligands": -1.54}, "gap_eV": {"r²SCAN+rVV10": 3.39, "HSE06-D3(BJ)": 4.2}, "dipole_e_Å": -1.13}, {"state": "the surface with 3 CH₃ on its Al atom and 3 F fewer", "formula": "Al₃₆C₃H₁₅O₅₃F₅", "other_starts_relaxed_by_dft_lie_higher_by_eV": [0.44, 0.85, 0.85, 1.31, 1.31], "bonded_neighbours_Å": {"Al84": "O87 1.85, C105 1.95, C109 1.96, C101 2.26"}, "bonds_that_tie_it_to_the_surface_Å": {"Al84": [1.85]}, "ligands'_bonds_to_metal_atoms_Å": ["CH₃: C101–Al73 2.07, C101–Al84 2.26", "CH₃: C105–Al84 1.95", "CH₃: C109–Al84 1.96"], "rise_from_its_starting_place_Å": 0.79, "bader_charges_e": {"Al84": 2.43, "C101": -0.88, "C105": -0.71, "C109": -0.75, "sum over the ligands": -2.32}, "gap_eV": {"r²SCAN+rVV10": 3.65, "HSE06-D3(BJ)": 4.46}, "band_edges_from_the_vacuum_eV": {"r²SCAN+rVV10": {"highest_filled": -6.88, "lowest_empty": -3.24}, "HSE06-D3(BJ)": {"highest_filled": -7.5, "lowest_empty": -3.04}}, "dipole_e_Å": -0.94, "positions_Å": "Al73 2.97 -2.29 14.83; Al84 5.57 -1.09 16.52; O87 6.26 -0.91 14.81; C101 3.59 -2.15 16.80; H102 3.70 -1.30 17.49; H103 2.50 -2.25 16.92; H104 3.98 -3.04 17.27; C105 6.65 -2.29 17.62; H106 7.72 -2.15 17.42; H107 6.51 -2.04 18.68; H108 6.44 -3.35 17.52; C109 5.20 0.72 17.17; H110 6.05 1.40 17.09; H111 4.34 1.21 16.70; H112 4.99 0.64 18.24"}, {"state": "CH₄", "formula": "CH₄", "bonded_neighbours_Å": {"H1": "C2 1.09"}, "bader_charges_e": {"H1": -0.01, "C2": 0.02}}, {"state": "HF", "formula": "HF", "bonded_neighbours_Å": {"H1": "F2 0.92"}, "bader_charges_e": {"H1": 0.72, "F2": -0.72}}, {"state": "the surface without its Al atom and 3 F", "formula": "Al₃₅H₆O₅₃F₅", "other_starts_relaxed_by_dft_lie_higher_by_eV": [0.28, 0.71], "bonded_neighbours_Å": {"O84": "Al82 1.69, Al75 1.70", "Al82": "O74 1.68, O84 1.69, O53 1.78, O85 1.92", "Al72": "O74 1.68, O78 1.76, O70 1.80, O59 1.88", "O85": "Al60 1.76, Al51 1.79, Al82 1.92", "Al63": "O77 1.72, O52 1.79, O66 1.80, O48 1.81", "Al60": "O67 1.76, O85 1.76, O47 1.77, O48 1.79", "Al62": "O80 1.75, O67 1.79, O53 1.79, O69 1.83", "Al51": "O85 1.79, O38 1.80, O64 1.82, O59 1.85"}, "gap_eV": {"r²SCAN+rVV10": 4.07, "HSE06-D3(BJ)": 5.1}, "dipole_e_Å": -1.22, "positions_Å": "Al51 5.98 -0.50 11.75; Al60 8.16 1.92 12.06; Al62 6.11 3.45 13.72; Al63 11.06 1.40 13.57; Al72 7.09 -2.19 13.90; Al82 6.81 0.66 14.44; O84 8.17 1.27 15.23; O85 7.17 0.56 12.56"}, {"state": "Al(CH₃)₃", "formula": "AlC₃H₉", "bonded_neighbours_Å": {"Al1": "C2 1.95, C10 1.95, C6 1.95"}, "bader_charges_e": {"Al1": 2.35, "C2": -0.75, "C6": -0.75, "C10": -0.75}, "homo_lumo_gap_eV": {"r²SCAN+rVV10": 5.76, "HSE06-D3(BJ)": 6.41}, "positions_Å": "Al1 8.61 8.16 8.60; C2 8.59 7.18 6.91; H3 7.78 6.46 6.83; H4 8.52 7.86 6.05; H5 9.53 6.63 6.78; C6 7.42 7.62 10.05; H7 7.60 6.58 10.34; H8 7.52 8.23 10.95; H9 6.37 7.66 9.74; C10 9.84 9.66 8.85; H11 9.34 10.53 9.27; H12 10.62 9.39 9.57; H13 10.35 9.97 7.93"}, {"state": "AlF₃", "formula": "AlF₃", "bonded_neighbours_Å": {"Al1": "F4 1.63, F3 1.63, F2 1.63"}, "bader_charges_e": {"Al1": 2.6, "F4": -0.87}}, {"state": "(Al(CH₃)₃)₂", "formula": "Al₂C₆H₁₈", "bonded_neighbours_Å": {"Al1": "C6 1.95, C2 1.96, C15 2.13, C10 2.13", "Al14": "C23 1.95, C19 1.95, C15 2.13, C10 2.13"}, "bader_charges_e": {"Al1": 2.39, "Al14": 2.39, "C23": -0.72}}, {"state": "AlF(CH₃)₂", "formula": "AlC₂H₆F", "bonded_neighbours_Å": {"Al1": "F2 1.66, C3 1.94, C7 1.94"}, "bader_charges_e": {"Al1": 2.41, "F2": -0.89, "C7": -0.77}}]}, "run_times": ["r²SCAN+rVV10 relaxation in our DFT code, with the learned potential PET-MAD choosing the steps, 16 runs (99 to 112 atoms): 34 to 164 s each on 16 vCPUs (AMD EPYC, AMD EPYC 9755, Intel Xeon, Intel Xeon 6975P-C).", "r²SCAN+rVV10 single point in our DFT code, with a search for lower electronic states, 16 runs (99 to 112 atoms): 38 to 102 s each on 16 vCPUs (AMD EPYC, AMD EPYC 9755, Intel Xeon).", "search for low forms with the learned potential PET-MAD and D3(BJ), 9 runs (99 to 112 atoms): 1,170 to 3,803 s each on 16 vCPUs (AMD EPYC, Intel Xeon).", "search for low forms with the learned potential PET-MAD and D3(BJ) (103 atoms): 2,153 s on 32 vCPUs (Intel Xeon).", "rev-vdW-DF2 single point in our DFT code, with a search for lower electronic states, 5 runs (99 to 112 atoms): 43 to 98 s each on 16 vCPUs (AMD EPYC, AMD EPYC 9755, Intel Xeon).", "RPBE single point in our DFT code, with a search for lower electronic states, 5 runs (99 to 112 atoms): 21 to 47 s each on 16 vCPUs (AMD EPYC, AMD EPYC 9755).", "HSE06-D3(BJ) single point in our DFT code, with a search for lower electronic states, 2 runs (99 to 103 atoms): 13 to 14 s each on one H200.", "ωB97M-V single point in our DFT code, with a search for lower electronic states, 2 runs (99 to 103 atoms): 22 to 26 s each on one H200.", "HSE06-D3(BJ) single point in our DFT code, with a search for lower electronic states, 2 runs (109 to 112 atoms): 17 s each on one H100.", "ωB97M-V single point in our DFT code, with a search for lower electronic states, 2 runs (109 to 112 atoms): 23 s each on one H100.", "search for a molecule's low forms with the learned potential OrbMol-v2, 6 runs (2 to 25 atoms): 12 to 242 s each on 8 vCPUs (AMD EPYC).", "r²SCAN+rVV10 relaxation of a molecule in our DFT code, with the learned potential OrbMol-v2 choosing the steps, 6 runs (2 to 26 atoms): 12 to 42 s each on 16 vCPUs (AMD EPYC).", "r²SCAN+rVV10 single point of a molecule in our DFT code, with a search for lower electronic states, 6 runs (2 to 26 atoms): 29 to 67 s each on 8 vCPUs (AMD EPYC).", "rev-vdW-DF2 single point of a molecule in our DFT code, with a search for lower electronic states, 6 runs (2 to 26 atoms): 18 to 33 s each on 8 vCPUs (AMD EPYC).", "RPBE single point of a molecule in our DFT code, with a search for lower electronic states, 6 runs (2 to 26 atoms): 9 to 19 s each on 8 vCPUs (AMD EPYC).", "HSE06-D3(BJ) single point of a molecule in our DFT code, with a search for lower electronic states, 5 runs (2 to 13 atoms): 19 to 41 s each on 8 vCPUs (AMD EPYC).", "ωB97M-V single point of a molecule in our DFT code, with a search for lower electronic states, 3 runs (2 to 5 atoms): 63 to 72 s each on 8 vCPUs (AMD EPYC).", "a run of our DFT code that needed more memory, 2 runs (10 to 13 atoms): 31 to 49 s each on 8 vCPUs (AMD EPYC).", "ωB97M-V single point of a molecule in our DFT code, with a search for lower electronic states, 3 runs (10 to 26 atoms): 17 to 19 s each on one H200.", "HSE06-D3(BJ) single point in our DFT code, with a search for lower electronic states (99 atoms): 328 s on 16 vCPUs (Intel Xeon).", "ωB97M-V single point in our DFT code, with a search for lower electronic states (99 atoms): 531 s on 16 vCPUs (Intel Xeon).", "HSE06-D3(BJ) single point of a molecule in our DFT code, with a search for lower electronic states (26 atoms): 14 s on one H200."]}